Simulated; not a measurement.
{"formula": "AgPd2AuF8", "space_group": "P-1", "property": "Mössbauer parameters", "of": {"nucleus": "197Au"}, "method": {"name": "r²SCAN+rVV10", "program": "dft", "known_error": "Those of linear gold(I) were 11 to 38% too small, and those of square-planar gold(III) up to 1.9 mm/s off, most of all where the measured one is near zero. These runs use the DFT code's usual PAW data, as the ground state did."}, "notes": ["The hyperfine field rests on the calculated magnetic order, leaves out its orbital and dipolar parts, which can be as large, and isn't given as a value. It has hardly been tested at this nucleus, and may be several times off.", "Spin–orbit coupling is left out, which can move the gradients at and beside Au. In our tests it moved some heavy elements' by next to nothing, and Bi's in Bi₂Se₃ by over half.", "The gradients are those of the magnetic state, whose order, uneven filling of the orbitals or slight distortion can give a site a gradient or an asymmetry that the structure's symmetry forbids.", "The line was fitted to shifts from −1.47 to +2.45 mm/s, so one outside that range may be further off.", "The remaining notes are on the crystal's structure and ground state.", "Without a U, the gap in r²SCAN+rVV10 of a compound with moments on an open d shell can be several times too narrow.", "With spin–orbit coupling a gap in r²SCAN+rVV10 is usually too narrow, so it needn't be nearer the real one than the gap without.", "r²SCAN+rVV10 can choose the wrong magnetic order, or give one to a crystal that really has none."], "values": {"sites": {"Au": {"isomer_shift_mm_per_s": null, "quadrupole_splitting_mm_per_s": -1.36, "Vzz_1e21_V_per_m2": -12.7, "asymmetry": 0.18, "Vzz_axis": "at 90° to its shortest bond (to F)", "contact_hyperfine_field_T": null}}}, "structure": {"cell": {"a": 4.093, "b": 4.944, "c": 8.215, "alpha": 87.7, "beta": 86.74, "gamma": 87.42}, "sites": [["Ag", "1a", 0, 0, 0], ["Pd", "2i", 0.4899, 0.5046, 0.2475], ["Au", "1b", 0, 0, 0.5], ["F", "2i", 0.1062, 0.7548, 0.2968], ["F", "2i", 0.1252, 0.7338, 0.8032], ["F", "2i", 0.3895, 0.2615, 0.4411], ["F", "2i", 0.4124, 0.2512, 0.9407]], "relaxed_in": "r²SCAN+rVV10", "starting_structure": "a calculated one from the Alexandria database"}, "ground_state": {"method": "r²SCAN+rVV10", "program": "dft", "energy_above_hull_meV_per_atom": 106, "magnetic_order": "antiferromagnetic"}, "notes_on_the_results": {"notes": ["The parameters are for atoms at rest. Velocities are for the γ ray of 77.3 keV. The splitting has the sign of eQVzz, for the ground level's tabulated quadrupole moment Q of +547 mb (Stone, IAEA, INDC(NDS)-0833, 2021).", "At Au the isomer shift comes out as −5.61 mm/s.", "At Au the calculation gives a contact hyperfine field of size 148.5 T.", "By Löwdin's projections in the DFT code, Au's d orbitals hold 9.25 electrons, and dxy + dx²−y² − (dxz + dyz)/2 − dz² is −0.55, with z along the axis of Vzz. These counts move charge from anions to cations, so they compare only between sites with like neighbours, and to about 0.03 electron. A positive imbalance makes Vzz more positive, but uneven p orbitals, which aren't counted, often outweigh it.", "The isomer shift is against a source in Pt, from the density at the nucleus by a straight line that is fitted to the measured shifts of 12 sites. It misses those by nearly a fifth of their range, so the shift isn't given as a value."]}, "run_times": {"this_property": ["r²SCAN+rVV10 single point with electric field gradients (24 atoms, 288 k-points, spin-polarised): 84 s on 16 vCPUs (Intel Xeon).", "r²SCAN+rVV10 single point (24 atoms, 288 k-points, spin-polarised): 3.7 min on 16 vCPUs (AMD EPYC).", "Together these used 82 vCPU-minutes."]}}